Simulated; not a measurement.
{"formula": "Eu2OsH6", "space_group": "Fm-3m", "property": "relaxed structure and formation energy", "method": {"name": "r²SCAN", "program": "dft", "known_error": "On compounds other than oxides and halides in our tests, it missed measured formation enthalpies by 0.06 eV per atom and volumes by 1.6% on average. Its competing phases and elements may have used any of our builds. Put on one zero, their energies agreed within 0.13 meV per atom in nine of ten, but about one magnetic run in fifty ended in another state."}, "notes": ["A learned potential took the relaxation's first steps, and DFT finished it. No distortion of lower symmetry was looked for, except any that an order of spins or orbitals brings, so the crystal may be unstable against one.", "The values with spin–orbit coupling rest on a further run, with no atom moved and the spins started along c. All the others leave it out.", "The hull is built from a list of measured and predicted phases of these elements, in the same method. Most of those were relaxed by a learned potential and then loosely by DFT, which in a few left the potential's cell as it was.", "In our tests the cohesive energies of 22 transition metals missed by 0.4 eV per atom on average, and a compound carries its elements' errors in proportion.", "The formation energy leaves out zero-point energy, which matters with so much hydrogen.", "The formation energy is relative to distorted bcc Eu (antiferromagnetic in r²SCAN), hcp Os and H₂ molecules.", "Our list of phases has no other structure of this formula, so none was compared.", "r²SCAN can make the volume of a compound of divalent Eu 5% too small.", "Its two gaps alone don't show whether spin–orbit coupling has inverted the bands.", "With spin–orbit coupling a gap in r²SCAN is usually too narrow, unless the bands are inverted, so it needn't be nearer the real one than the gap without.", "r²SCAN can choose the wrong magnetic order, or give one to a crystal that really has none."], "structure": {"cell": {"a": 7.501}, "sites": [["Eu", "8c", 0.25, 0.25, 0.25], ["Os", "4a", 0, 0, 0], ["H", "24e", 0.2302, 0, 0]], "relaxed_in": "r²SCAN", "before_relaxation": {"source": "a calculated one, made by putting other elements into a structure from the Materials Project or the Crystallography Open Database and relaxing it with the learned potential PET-OMat", "space_group": "Fm-3m", "cell": {"a": 7.504}, "sites": [["Eu", "8c", 0.25, 0.25, 0.25], ["Os", "4a", 0, 0, 0], ["H", "24e", 0.2314, 0, 0]]}}, "values": {"formation_energy_eV_per_atom": -0.669, "energy_above_hull_meV_per_atom": 0, "cohesive_energy_eV_per_atom": 3.61, "band_gap_eV": 0.31, "gap_is_direct": false, "least_direct_gap_eV": 0.35, "density_g_per_cm3": 7.87, "volume_Å3_per_atom": 11.72, "magnetic_order": "ferromagnetic", "kind_of_order_is_decided_in_this_method": true, "net_moment_μB_per_formula_unit": 14.0, "formation_energy_with_spin_orbit_eV_per_atom": -0.667, "band_gap_with_spin_orbit_eV": 0.16, "dimensions_of_bonding": 3, "is_polar": false, "nearest_neighbours_Å": {"Os–H": 1.73, "Eu–H": 2.66}, "neighbours": {"Eu": "12 H at 2.66 Å, 4 Os at 3.25 Å and 6 Eu at 3.75 Å [EuH₁₂ cuboctahedron]", "Os": "6 H at 1.73 Å and 8 Eu at 3.25 Å [OsH₆ octahedron]", "H": "1 Os at 1.73 Å and 4 Eu at 2.66 Å"}, "lowest_mixture_of_other_formulas": [{"formula": "Eu2H5", "space_group": "I4_1/amd", "share_of_atoms": 0.778, "formation_energy_eV_per_atom": -0.592, "structure_is_by_analogy": true}, {"formula": "H2", "share_of_atoms": 0.111}, {"formula": "Os", "share_of_atoms": 0.111}], "energy_above_that_mixture_meV_per_atom": -209}, "notes_on_the_results": {"notes": ["Through its 12 H, Eu shares faces with 6 Eu and 4 Os, and corners with 12 Eu. Through its 6 H, Os shares faces with 8 Eu.", "The relaxed crystal is itself among the listed phases, one built by analogy with a form of Sr₂OsH₆.", "The band gap is indirect, from a point near k = (0.6, 0.6, 0) to X. Both edges of the gap belong to the majority spin. The least direct gap within one spin lies at X. r²SCAN puts europium's filled 4f states too high, so the real gap may be much wider than r²SCAN's. Here k is in the reciprocal axes of the conventional cell."]}, "run_times": {"relaxation_and_ground_state": ["r²SCAN single point, 13 runs (spin-polarised): from 5 s (9 atoms, 5×5×5 k-mesh) to 57 s (36 atoms, 128 k-points) on 4 vCPUs, summing to 3.0 min.", "r²SCAN relaxation (9 atoms, 6×6×6 k-mesh, spin-polarised, 5 steps): 7 s on 4 vCPUs (AMD EPYC 9R45).", "r²SCAN relaxation (18 atoms, 256 k-points, spin-polarised, 6 steps): 11 s on 16 vCPUs (AMD EPYC).", "r²SCAN single point with band energies, 2 runs (9 atoms, 8×8×8 k-mesh, spin-polarised): 5 s (bands at 10 k-points) and 7 s (bands at 52 k-points) on 4 vCPUs (AMD EPYC).", "r²SCAN single point with band energies (9 atoms, 5×5×5 k-mesh, bands at 12 k-points, spin-polarised): 9 s on 4 vCPUs (Intel Xeon).", "r²SCAN+SOC single point with band energies (9 atoms, 5×5×5 k-mesh, bands at 12 k-points): 84 s on 4 vCPUs (Intel Xeon 6975P-C).", "r²SCAN+SOC single point with band energies (9 atoms, 5×5×5 k-mesh, with a search for the band edges over many further k-points): 22 s on 16 vCPUs (AMD EPYC).", "Together these used 28 vCPU-minutes."]}}